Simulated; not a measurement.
{"step": "CH3CCHC(CH3)O* + O* → CH3CCHC(CH2)O* + OH*", "face": "Mo(110)", "about": "Part of a network of reactions for the thermal atomic layer deposition of Mo on itself. The slab was cut from the crystal at rev-vdW-DF2's lattice (a = 3.149 Å), and is 6.7 Å thick, with its lowest 50% of atoms held. In rev-vdW-DF2's tests of this slab with Cl, CO and an adatom, a finer k-mesh than the energies' moved an energy of adsorption by up to 0.03 eV (1.5%), a wider cell (where the site was the same) by 0.02 eV (0.8%), and more held layers by 0.02 eV (0.9%), where the percentages are of those energies' mean size. ", "method": "Plane-wave PAW DFT in our DFT code. rev-vdW-DF2 made the structures and vibrations, from starts that learned potentials proposed, and r²SCAN+rVV10, optB88-vdW and RPBE are single points on those structures. optB88-vdW is close kin to rev-vdW-DF2, so their agreement shows little, and RPBE has no dispersion, so it binds large fragments too weakly. A star marks what is adsorbed. Each fragment is alone in its cell on a clean face, where a film that grows is crowded and rough. Energies are electronic, with no zero-point energy unless they say so. The slab is Mo64, with its lowest 32 atoms held, in a cell of 1.12 nm² by 25 Å, with a dipole correction. Its k-mesh is 2×2 shifted for structures and 3×3 for energies, which are extrapolated from a Gaussian smearing of 0.2 eV. Each energy had a search for lower electronic states. rev-vdW-DF2's also tested for a magnet, and the other methods have spin only where it found one. Wavenumbers are with the slab held still, so by the reduced mass the stretch of a bond to one of its atoms is too low, by up to about half where that atom is much the lighter. Reactants and products are each at their lowest found, and apart, from runs that aren't among those timed here. Atoms count as bonded within 1.22 times the sum of their covalent radii plus 0.1 Å, and hollows of different stacking aren't told apart.", "search": "The learned potential PET-MAD began 18 scans and 40 guesses with the bonds half made, and refined the lowest, which it also tried at 24 other places. Another learned potential climbed from 32 copies of the lowest tops. DFT tried 3 of the lowest paths, and a lower one may exist. Moves between sites and conformers are taken to be faster than the step. One calculator jumped between all these structures, which is the likely cause of any warning on its trajectory's energy.", "known_errors": ["Against 15 barriers of small molecules on Ru, Rh, Ir and NiAl, derived from measurements (three are those of functionals that match molecular beams, one of them RPBE), the mean absolute error was 0.41 eV (46% of the mean size) in rev-vdW-DF2, 0.50 (55%) in r²SCAN+rVV10, 0.35 (39%) in optB88-vdW and 0.16 (18%) in RPBE. On average rev-vdW-DF2 put the 7 from the gas 0.56 eV (77%) too low, the 5 splittings on the surface 0.29 eV (31%) too low and the 3 recombinations 0.28 eV (22%) too high. In rev-vdW-DF2, 29 differences between them of over 0.2 eV (0.87 on average) were 58% off, and 86% had the right sign. So rev-vdW-DF2 missed our pass mark (0.2 eV and 25%, with differences under 50% off and 85% right in sign). RPBE met it. Trends between faces are barely tested. No measured case had a halogen, a precursor or a large ligand, or was on Mo or a silicide.", "A random 162 steps were searched again on PET-MAD alone, about three times as hard and from another seed. In rev-vdW-DF2 its top was over 0.1 eV lower (about 14% of a typical barrier) in 24, and that much higher in 11. Only 10 of the lower ones were converged saddles that lead to the products, and those were at most 0.5 eV lower.", "As a test of the program alone, VASP made r²SCAN+rVV10 single points on the same structures for 1099 steps of smaller fragments without spin. Its barriers differed from our DFT code's by a mean 0.004 eV (0.6% of their mean size), and by at most 0.03."], "outcome": "The top is a saddle that was converged on DFT's forces, with a negative curvature along its mode. DFT relaxations from its two sides gave the structures before and after it. Those could stop at 0.05 eV/Å, so either may be a shelf and no true minimum.", "top_above_the_reactants_eV": {"rev-vdW-DF2": 1.43, "r²SCAN+rVV10": 1.42, "optB88-vdW": 1.53, "RPBE": 1.61, "range": "0.19 eV, 13% of their mean size (0.11 eV without RPBE)"}, "reaction_energy_eV": {"rev-vdW-DF2": 0.56, "r²SCAN+rVV10": 0.5, "optB88-vdW": 0.64, "RPBE": 0.75, "range": "0.25 eV, 41% of their mean size (0.14 eV without RPBE)", "signs": "agree"}, "rates": {"about": "By transition-state theory, at kT/h over the highest in free energy of the top and the two sides, with no tunnelling, diffusion or count of equivalent paths. Where two fragments meet, a constant is per site, and is to be multiplied by both coverages. The adsorbate's atoms vibrate harmonically on a rigid slab, with imaginary modes and those under 50 cm⁻¹ raised to that, which understates the entropy of what is loosely bound.", "°C": [200, 300, 400], "forward": {"rev-vdW-DF2_zero_point_change_to_the_top_eV": -0.16, "rev-vdW-DF2_prefactor_over_the_top_at_300_°C_per_s": "4.6e+12", "log10_rate_constant_per_s": {"rev-vdW-DF2": [-0.9, 1.5, 3.2], "r²SCAN+rVV10": [-0.7, 1.6, 3.3], "optB88-vdW": [-1.9, 0.7, 2.5], "RPBE": [-2.8, -0.1, 1.8], "range": [2.1, 1.7, 1.5], "range_without_RPBE": [1.2, 0.9, 0.8]}}, "backward": {"rev-vdW-DF2_zero_point_change_to_the_top_eV": -0.14, "rev-vdW-DF2_prefactor_over_the_top_at_300_°C_per_s": "1.0e+13", "log10_rate_constant_per_s": {"rev-vdW-DF2": [5.3, 6.7, 7.6], "r²SCAN+rVV10": [4.7, 6.2, 7.2], "optB88-vdW": [5.0, 6.5, 7.5], "RPBE": [5.3, 6.7, 7.6], "range": [0.6, 0.5, 0.4], "range_without_RPBE": [0.6, 0.5, 0.4]}}}, "in_rev-vdW-DF2": {"apart": {"CH3CCHC(CH3)O*": "C to 1 Mo (×2); C to 3 Mo; C to 2 Mo; O to 2 Mo", "O*": "O to 3 Mo", "CH3CCHC(CH2)O*": "C to 2 Mo (×2); C to 1 Mo (×2); O to 2 Mo; C to 3 Mo", "OH*": "O to 3 Mo"}, "along_the_path": {"before": {"eV_against_the_top_on_the_structures_mesh": -1.41, "parting_C9–H10_Å": 1.1, "forming_H10–O14_Å": 2.8, "bonded": "C to 1 Mo (×2); C to 3 Mo; C to 2 Mo; O to 2 Mo; O to 3 Mo"}, "top": {"eV_against_the_top_on_the_structures_mesh": 0.0, "parting_C9–H10_Å": 1.51, "forming_H10–O14_Å": 1.16, "bonded": "C to 1 Mo (×3); C to 3 Mo; C to 2 Mo; O to 2 Mo; O to 3 Mo"}, "after": {"eV_against_the_top_on_the_structures_mesh": -0.87, "parting_C9–H10_Å": 3.55, "forming_H10–O14_Å": 0.97, "bonded": "C to 1 Mo (×2); C to 3 Mo; C to 2 Mo (×2); O to 2 Mo; O to 3 Mo"}}, "at_the_top": {"bonds_to_the_slab_Å": {"C1–Mo(s)": [2.63], "C5–Mo(s)": [2.15, 2.28, 2.32], "C6–Mo(s)": [2.41, 2.42], "C8–Mo(s)": [2.2], "C9–Mo(s)": [2.54], "O13–Mo(s)": [2.12, 2.26], "O14–Mo(s)": [2.07, 2.14, 2.25]}, "own_bonds_Å": {"C1–C5": 1.52, "C5–C6": 1.48, "C6–C8": 1.45, "C8–C9": 1.44, "C8–O13": 1.37, "H10–O14": 1.16}, "bader_charge_e": -2.45, "bader_charges_e": {"C1": -0.01, "C5": -0.62, "C6": -0.23, "C8": 0.38, "C9": -0.29, "O13": -1.1, "O14": -1.17}, "work_function_eV": {"clean": 4.84, "with_it": 4.17}, "d_band_centre_of_the_bonded_atoms_when_clean_eV": -0.21, "largest_move_of_a_slab_atom_Å": 0.23, "wavenumbers_cm-1": "1109i 123 128 166 206 211 251 283 288 301 348 374 379 431 482 514 546 578 632 774 812 864 889 949 958 1029 1087 1131 1187 1254 1286 1337 1346 1358 1424 1436 2635 2915 2918 2948 2975 3030", "structure_Å": "C1 0.00 0.00 2.65; H2 -0.84 0.63 2.24; H3 -0.49 -0.76 3.28; H4 0.60 0.69 3.26; C5 0.85 -0.66 1.57; C6 2.14 -1.23 2.01; H7 2.72 -0.68 2.77; C8 2.25 -2.68 2.09; C9 3.47 -3.30 2.53; H10 4.76 -3.58 1.79; H11 3.33 -4.35 2.84; H12 4.04 -2.72 3.28; O13 1.16 -3.45 1.76; O14 5.75 -3.97 1.34; Mo(s) -0.39 0.24 0.06; Mo(s) 0.35 -2.39 0.11; Mo(s) 2.33 0.21 0.07; Mo(s) 3.32 -2.30 0.20; Mo(s) 1.52 -4.90 0.07; Mo(s) 4.20 -4.96 0.04; Mo(s) 6.99 -4.98 0.03; Mo(s) 6.00 -2.31 0.02"}}, "run_times": ["a search for a fragment's poses with the learned potential PET-MAD (77 atoms): 370 s on 16 vCPUs (AMD EPYC).", "a search for a step's saddles with the learned potential PET-MAD (78 atoms): 1,110 s on 16 vCPUs (AMD EPYC).", "rev-vdW-DF2 search for a saddle and its ends in our DFT code, with the learned potential PET-MAD choosing the steps (78 atoms): 1,031 s on 16 vCPUs (AMD EPYC).", "rev-vdW-DF2 relaxation of a slab in our DFT code (64 atoms): 29 s on 16 vCPUs (AMD EPYC).", "rev-vdW-DF2 single point on a slab in our DFT code, with a search for lower electronic states, 3 runs (64 to 78 atoms): 20 to 445 s each on 16 vCPUs (AMD EPYC).", "r²SCAN+rVV10 single point on a slab in our DFT code, with a search for lower electronic states, 2 runs (64 to 78 atoms): 166 to 212 s each on 16 vCPUs (AMD EPYC).", "optB88-vdW single point on a slab in our DFT code, with a search for lower electronic states, 2 runs (64 to 78 atoms): 41 to 75 s each on 16 vCPUs (AMD EPYC).", "RPBE single point on a slab in our DFT code, with a search for lower electronic states, 2 runs (64 to 78 atoms): 45 to 79 s each on 16 vCPUs (AMD EPYC).", "searches for saddles and their ends with a learned potential, and not DFT (78 atoms): 23 s on one shared H100.", "rev-vdW-DF2 force constants of an adsorbate by finite differences in our DFT code, 3 runs (78 atoms): 526 to 814 s each on 16 vCPUs (AMD EPYC)."]}